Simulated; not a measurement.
{"formula": "Sc4AuC2Bi", "space_group": "P-6m2", "property": "Mössbauer parameters", "of": {"nucleus": "197Au"}, "method": {"name": "r²SCAN", "program": "dft", "known_error": "Those of linear gold(I) were 11 to 38% too small, and those of square-planar gold(III) up to 1.9 mm/s off, most of all where the measured one is near zero. These runs use the DFT code's usual PAW data, as the ground state did."}, "notes": ["The hyperfine field rests on the calculated magnetic order, leaves out its orbital and dipolar parts, which can be as large, and isn't given as a value. It has hardly been tested at this nucleus, and may be several times off.", "Spin–orbit coupling is left out, which can move the gradients at and beside Au and Bi. In our tests it moved some heavy elements' by next to nothing, and Bi's in Bi₂Se₃ by over half.", "The gradients are those of the magnetic state, whose order, uneven filling of the orbitals or slight distortion can give a site a gradient or an asymmetry that the structure's symmetry forbids.", "The line was fitted to shifts from −1.47 to +2.45 mm/s, so one outside that range may be further off."], "caution": "The crystal's structure or ground state is in some doubt; see the notes after the results.", "structure": {"cell": {"a": 3.43, "c": 13.98}, "sites": [["Sc", "2g", 0, 0, 0.3197], ["Sc", "2h", "1/3", "2/3", 0.1494], ["Au", "1a", 0, 0, 0], ["C", "2i", "2/3", "1/3", 0.2388], ["Bi", "1d", "1/3", "2/3", 0.5]], "relaxed_in": "r²SCAN", "starting_structure": "a calculated one from the Open Quantum Materials Database"}, "values": {"sites": {"Au": {"isomer_shift_mm_per_s": null, "quadrupole_splitting_mm_per_s": 0.22, "Vzz_1e21_V_per_m2": 2.09, "asymmetry": 0, "Vzz_axis": "along c", "contact_hyperfine_field_T": null}}}, "ground_state": {"method": "r²SCAN", "program": "dft", "energy_above_hull_meV_per_atom": 15, "magnetic_order": "ferromagnetic", "kind_of_order_is_decided_in_this_method": false}, "notes_on_the_results": {"notes": ["The parameters are for atoms at rest. Velocities are for the γ ray of 77.3 keV. The splitting has the sign of eQVzz, for the ground level's tabulated quadrupole moment Q of +547 mb (Stone, IAEA, INDC(NDS)-0833, 2021).", "At Au the isomer shift comes out as +7.72 mm/s.", "At Au the calculation gives a contact hyperfine field of −29.8 T, counted as positive along the crystal's net spin moment.", "By Löwdin's projections in the DFT code, Au's d orbitals hold 9.67 electrons, and dxy + dx²−y² − (dxz + dyz)/2 − dz² is +0.04, with z along the axis of Vzz. These counts move charge from anions to cations, so they compare only between sites with like neighbours, and to about 0.03 electron. A positive imbalance makes Vzz more positive, but uneven p orbitals, which aren't counted, often outweigh it.", "The isomer shift is against a source in Pt, from the density at the nucleus by a straight line that is fitted to the measured shifts of 12 sites. It misses those by nearly a fifth of their range, so the shift isn't given as a value.", "The remaining notes are on the crystal's structure and ground state.", "The magnetic order is undecided, since a rougher run with opposed spins, which are slight within the atomic spheres, ended near or below parallel spins and wasn't followed up. DFT often gives a metal weak moments that the real one lacks, so this one's may not be real."]}, "run_times": {"this_property": ["r²SCAN single point with electric field gradients (8 atoms, 3,456 k-points, spin-polarised): 5.6 min on 4 vCPUs (Intel Xeon).", "r²SCAN single point with electric field gradients on a coarser k-mesh as a check (8 atoms, 1,805 k-points, spin-polarised): 4.6 min on 4 vCPUs (Intel Xeon).", "r²SCAN single point (8 atoms, 784 k-points, spin-polarised): 75 s on 4 vCPUs (AMD EPYC).", "Together these used 46 vCPU-minutes."]}}